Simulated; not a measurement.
{"formula": "Nb2Ni9Zn", "space_group": "P4/mmm", "property": "Bader charges", "method": {"name": "r²SCAN, with Bader's analysis of the density", "program": "our DFT code", "known_error": "In our tests on over 100 crystals, our DFT code's and VASP's mean charges of an element differed by 0.01 e in the median, and by about 0.3 e at most, in perchlorates, where our DFT code's match a calculation with all the electrons."}, "notes": ["Sites are numbered by element in the order of the structure's list, and are given only where an element's atoms differ by 0.05 e or more.", "A Bader charge is not an oxidation state: in a salt it's usually smaller, and in an alloy it also counts how the atoms share the space.", "Our own script averages the atoms' charges, and gives any maximum of the density on a bond between two like atoms of a non-metal or metalloid to those atoms.", "Electrons between the atoms, as in an electride, count as an atom's unless the density has a maximum there."], "structure": {"cell": {"a": 3.618, "c": 10.71}, "sites": [["Nb", "2g", 0, 0, 0.3245], ["Ni", "1c", 0.5, 0.5, 0], ["Ni", "2e", 0, 0.5, 0.5], ["Ni", "2h", 0.5, 0.5, 0.333], ["Ni", "4i", 0, 0.5, 0.1631], ["Zn", "1a", 0, 0, 0]], "relaxed_in": "r²SCAN", "starting_structure": "a calculated one from the Alexandria database"}, "values": {"mean_charges_e": {"Nb": 1.28, "Ni": -0.32, "Zn": 0.3}, "charges_of_unlike_sites_e": {"Ni1": -0.13, "Ni2": -0.4, "Ni3": -0.41, "Ni4": -0.28}, "mean_basin_volumes_Å3": {"Nb": 12.1, "Ni": 11.7, "Zn": 10.8}}, "ground_state": {"method": "r²SCAN", "program": "our DFT code", "energy_above_hull_meV_per_atom": 14, "magnetic_order": "none"}, "run_times": {"this_property": ["Our DFT code, r²SCAN single point with Bader charges (12 atoms, 588 k-points): 45 s on 4 vCPUs (AMD EPYC)."]}}